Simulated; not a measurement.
{"material": "amorphous Si₀.₉Zr₀.₁O₂ on monolayer WS₂", "family": "amorphous insulators on monolayer channels", "design": {"channel": "WS2", "host": "Si", "guest": "Zr", "share": 0.1, "nitrogen": 0}, "what": "one periodic stack of amorphous Si₀.₉Zr₀.₁O₂ and monolayer WS₂, with two interfaces", "formula": "W12Zr4H8O86S24Si37", "method": "A stack is periodic, with one perfect trigonal prismatic sheet of 12 formula units between the two faces of a film of the insulator. The film was melted and quenched alone by the learned potential PET-MAD, with every mass set to 25 u, and four hydrogens on each face, which extra anions balance (two H₂O in an oxide). Restraints kept it within 21 Å, the anions apart, and each hydrogen on an anion near its face. That potential, with D3's dispersion, laid the sheet on the film and set the stack's height. Then r²SCAN+rVV10 relaxed its atoms for up to about eight steps at Γ, and r²SCAN at one other k-point lined up the sheet and the film's middle by the potentials at their atoms. The insulator's edges are medians over 6 cells of the glass alone, which PET-MAD quenched and r²SCAN relaxed. They are from PBE0 with 1/ε∞ of exact exchange, in one snapshot of PET-MAD's zero-point and 300 K vibrations. The sheet is cut from the 2H crystal, as r²SCAN+rVV10 relaxes that. Its edges are the free sheet's in HSE06, each moved as spin–orbit coupling moves r²SCAN's. The code is our DFT code, but for the crystal, the spin–orbit shifts and the glass's ε∞, which are VASP's.", "check_against_measurements": {"summary": "This method failed its check, against 20 barriers for holes by photoemission on MoS₂ and WS₂ of one or more layers. A change of insulator was 1.31 eV off (root mean square), where 0.5 was allowed and predicting no change gives 1.28. The values were 1.0 eV off, and the worst, one each of TiO₂ and ZnO, 2.5 eV. Three changes of channel on silica were 0.95 eV off, against 0.57. Six conduction edges by internal photoemission were from 0.4 eV too low to 1.4 eV too high. These figures are from before hydrogen was tethered to the anions in the melt. The channel's gap, which the barrier for electrons subtracts, is unchecked, as are the density, the permittivity and the bonds.", "properties": {}}, "caveats": ["The barriers rest on the dipoles of the film's faces, which the potential and the assumed amount of hydrogen set, and the standard errors leave that out. The potential feels no long-range field, and nothing keeps a film unpolarised. So a stack's barriers are for the film's middle, between faces whose own can differ by 2 eV. An insulator that is grown on a sheet may meet it quite differently, and its screening of the sheet's gap isn't included.", "A stack has a gap if r²SCAN gives it over 0.3 eV at its one k-point. The others are averaged in, and the mean is unsound if they are the majority.", "By our own rule, a cell is partly crystallised if its cations' strongest Bragg peak is over half a perfect crystal's. Glassy ones have 0.15 to 0.4 of it, and some lie between.", "The hybrid's gaps of these glasses can miss those of real films by about 2 eV either way. Silica's is 9.9 eV against a measured 8.9 (Afanas'ev and Stesmans, 2000).", "The quick quench leaves defects in some films, such as molecules of water, or silicon with under four anions."], "against_photoemission": "This very pair wasn't compared. In the check's SiO₂ on monolayer WS₂, the barrier for holes is 0.97 eV above one group's measured value. In the check's SiO₂ on multilayer WS₂, the insulator's conduction edge over the channel's valence edge is 0.59 eV above one group's measured value, and the barrier for holes is 0.85 eV above one group's measured value. This design may miss by another amount.", "this_stack": {"electron_barrier_ev": 2.602, "hole_barrier_ev": 4.7, "r2scan_gap_at_one_k_point_ev": 2.491}, "mean_of_all_stacks": {"electron_barrier_ev": 2.799, "hole_barrier_ev": 4.501, "percent_with_a_gap": 100.0}, "partly_crystallised": false, "strongest_bragg_peak_of_the_cations": 0.2, "closest_pair_across_without_hydrogen": {"atoms": "S–O", "angstrom": 2.9}, "hydrogens_on_no_anion": 0, "oxygens_with_two_or_more_hydrogens": 0, "silicons_with_under_four_anions": 0, "quench_ps": 13.8, "structure_from_learned_potential": {"lattice_angstrom": [[10.97, 0.0, 0.0], [-5.485, 9.5, 0.0], [0.0, 0.0, 27.308]], "sites_fractional": [["W", 0.1764, 0.6676, 0.0556], ["S", 0.843, 0.3347, 0.9982], ["S", 0.8432, 0.3345, 0.1127], ["W", 0.343, 0.0008, 0.0558], ["S", 0.0102, 0.6681, 0.9982], ["S", 0.0099, 0.6689, 0.1129], ["W", 0.1765, 0.1682, 0.0552], ["S", 0.8446, 0.8345, 0.9981], ["S", 0.8421, 0.8351, 0.1111], ["W", 0.3423, 0.5009, 0.0554], ["S", 0.0101, 0.1683, 0.9978], ["S", 0.009, 0.1672, 0.1122], ["W", 0.5093, 0.8342, 0.0552], ["S", 0.1765, 0.5016, 0.998], ["S", 0.1764, 0.5013, 0.1128], ["W", 0.5104, 0.3351, 0.0552], ["S", 0.1773, 0.0013, 0.9983], ["S", 0.1763, 0.0017, 0.1126], ["W", 0.6764, 0.6677, 0.0548], ["S", 0.3436, 0.3347, 0.9981], ["S", 0.3437, 0.3348, 0.1124], ["W", 0.8432, 0.0017, 0.0546], ["S", 0.5093, 0.6674, 0.9981], ["S", 0.5102, 0.6682, 0.1122], ["W", 0.6768, 0.1679, 0.0554], ["S", 0.3429, 0.8348, 0.9982], ["S", 0.3435, 0.8348, 0.1127], ["W", 0.8438, 0.5014, 0.0556], ["S", 0.5093, 0.1667, 0.9987], ["S", 0.5102, 0.1689, 0.1123], ["W", 0.0104, 0.8347, 0.0553], ["S", 0.678, 0.502, 0.9984], ["S", 0.6765, 0.5023, 0.1124], ["W", 0.01, 0.3349, 0.0553], ["S", 0.6757, 0.0009, 0.9979], ["S", 0.6766, 0.0007, 0.1122], ["Zr", 0.6943, 0.1549, 0.643], ["Si", 0.0507, 0.2569, 0.4898], ["O", 0.0499, 0.5266, 0.5933], ["Si", 0.1686, 0.6431, 0.5567], ["O", 0.9718, 0.369, 0.8248], ["O", 0.1864, 0.4021, 0.2664], ["O", 0.4845, 0.2641, 0.5255], ["Zr", 0.3389, 0.8974, 0.6345], ["O", 0.5434, 0.295, 0.8144], ["Si", 0.2347, 0.0917, 0.4216], ["O", 0.3844, 0.3229, 0.7487], ["Si", 0.5089, 0.8167, 0.6849], ["O", 0.5371, 0.9811, 0.6832], ["Si", 0.2836, 0.4695, 0.5379], ["O", 0.2153, 0.2959, 0.8231], ["Si", 0.7751, 0.8273, 0.5394], ["O", 0.4671, 0.0879, 0.6], ["O", 0.683, 0.5826, 0.7519], ["O", 0.8664, 0.0448, 0.8472], ["O", 0.4602, 0.5419, 0.8055], ["O", 0.7769, 0.7001, 0.4016], ["O", 0.5522, 0.1096, 0.401], ["O", 0.3692, 0.8442, 0.3777], ["Si", 0.7392, 0.6213, 0.4555], ["Si", 0.424, 0.0205, 0.2769], ["O", 0.6757, 0.5613, 0.8486], ["O", 0.4488, 0.8872, 0.2854], ["O", 0.2239, 0.9012, 0.6891], ["O", 0.7035, 0.8171, 0.9032], ["O", 0.1663, 0.4195, 0.494], ["O", 0.8877, 0.8386, 0.2131], ["Si", 0.1743, 0.7454, 0.8245], ["O", 0.1515, 0.2292, 0.6744], ["O", 0.5889, 0.9343, 0.852], ["O", 0.995, 0.2118, 0.434], ["Zr", 0.9801, 0.4928, 0.6612], ["O", 0.8853, 0.6283, 0.4673], ["O", 0.6012, 0.463, 0.4541], ["Si", 0.4316, 0.7914, 0.3338], ["Si", 0.4577, 0.3565, 0.4838], ["O", 0.0488, 0.846, 0.3592], ["O", 0.34, 0.2467, 0.4451], ["O", 0.2981, 0.9885, 0.4373], ["O", 0.3488, 0.2385, 0.6114], ["Si", 0.7182, 0.8991, 0.852], ["Si", 0.4816, 0.2541, 0.7591], ["O", 0.1312, 0.1756, 0.5077], ["Si", 0.0415, 0.0933, 0.7073], ["O", 0.0622, 0.0193, 0.4321], ["Si", 0.7403, 0.9607, 0.3306], ["O", 0.2303, 0.6532, 0.7968], ["O", 0.8465, 0.478, 0.774], ["O", 0.8778, 0.9951, 0.3644], ["O", 0.2384, 0.0376, 0.5453], ["O", 0.7093, 0.698, 0.5009], ["O", 0.7723, 0.8021, 0.5983], ["Si", 0.6563, 0.9735, 0.4843], ["O", 0.8944, 0.5839, 0.3463], ["O", 0.944, 0.9123, 0.5265], ["O", 0.5365, 0.1586, 0.3079], ["O", 0.7241, 0.0965, 0.3338], ["O", 0.6983, 0.7903, 0.8076], ["O", 0.1646, 0.8516, 0.7852], ["O", 0.9981, 0.5017, 0.4185], ["O", 0.9277, 0.2178, 0.5295], ["O", 0.9694, 0.1506, 0.7455], ["O", 0.0748, 0.0948, 0.5964], ["Si", 0.631, 0.3977, 0.8596], ["Si", 0.6444, 0.1768, 0.3522], ["O", 0.7534, 0.2705, 0.5829], ["O", 0.4979, 0.9018, 0.4607], ["O", 0.8537, 0.3968, 0.4988], ["Si", 0.2603, 0.6109, 0.7437], ["O", 0.1289, 0.0402, 0.7403], ["Si", 0.8841, 0.7215, 0.3561], ["Si", 0.2248, 0.967, 0.7419], ["Si", 0.7485, 0.4879, 0.7314], ["O", 0.2748, 0.8293, 0.8701], ["Si", 0.8018, 0.2555, 0.5291], ["O", 0.0182, 0.6319, 0.8446], ["Si", 0.1739, 0.5271, 0.2934], ["O", 0.4323, 0.0564, 0.2191], ["O", 0.5356, 0.3368, 0.9081], ["O", 0.6158, 0.3252, 0.7214], ["O", 0.5909, 0.8232, 0.3461], ["Si", 0.4258, 0.9601, 0.4213], ["Si", 0.9288, 0.0451, 0.4201], ["O", 0.0358, 0.4513, 0.3287], ["O", 0.8402, 0.5486, 0.6825], ["O", 0.3883, 0.0863, 0.7539], ["O", 0.2626, 0.9617, 0.2927], ["Si", 0.1506, 0.9805, 0.3251], ["Zr", 0.0084, 0.2156, 0.8124], ["Si", 0.0922, 0.0433, 0.543], ["O", 0.3062, 0.6228, 0.5504], ["O", 0.241, 0.111, 0.3621], ["O", 0.2408, 0.4548, 0.7489], ["Si", 0.6303, 0.6228, 0.8017], ["O", 0.4015, 0.7561, 0.6393], ["O", 0.7772, 0.9726, 0.4487], ["Si", 0.8906, 0.8856, 0.2692], ["O", 0.7879, 0.9512, 0.2749], ["Si", 0.3264, 0.4027, 0.783], ["O", 0.1046, 0.6352, 0.5028], ["O", 0.9254, 0.9593, 0.6766], ["O", 0.7783, 0.4004, 0.867], ["O", 0.6757, 0.8979, 0.5322], ["O", 0.6784, 0.1258, 0.499], ["O", 0.3209, 0.6283, 0.323], ["O", 0.2142, 0.7931, 0.581], ["O", 0.1477, 0.5958, 0.7029], ["Si", 0.9268, 0.4649, 0.3648], ["Si", 0.3897, 0.1592, 0.569], ["Si", 0.784, 0.9021, 0.6442], ["O", 0.423, 0.7288, 0.7326], ["O", 0.1518, 0.6244, 0.2534], ["O", 0.2236, 0.3777, 0.5886], ["Si", 0.9076, 0.4723, 0.8275], ["O", 0.8236, 0.7516, 0.3062], ["Si", 0.9643, 0.5398, 0.4721], ["O", 0.6519, 0.8108, 0.681], ["O", 0.051, 0.0004, 0.2856], ["O", 0.4112, 0.4546, 0.5147], ["O", 0.7693, 0.3304, 0.3653], ["O", 0.857, 0.2964, 0.6792], ["Si", 0.2023, 0.241, 0.6184], ["O", 0.7693, 0.0347, 0.6255], ["H", 0.9492, 0.8034, 0.2042], ["H", 0.1299, 0.3087, 0.2793], ["H", 0.5225, 0.106, 0.2033], ["H", 0.2321, 0.7162, 0.2478], ["H", 0.7145, 0.7355, 0.9012], ["H", 0.435, 0.2883, 0.9043], ["H", 0.6164, 0.0301, 0.8444], ["H", 0.3724, 0.8536, 0.8671]]}, "structure_after_r2scan": {"lattice_angstrom": [[10.97, 0.0, 0.0], [-5.485, 9.5, 0.0], [0.0, 0.0, 27.308]], "sites_fractional": [["W", 0.2089, 0.7067, 0.0573], ["S", 0.8756, 0.3736, 0.9996], ["S", 0.8759, 0.3738, 0.1146], ["W", 0.3754, 0.0395, 0.0577], ["S", 0.0425, 0.7067, 0.9996], ["S", 0.0418, 0.7072, 0.1146], ["W", 0.2087, 0.2066, 0.0572], ["S", 0.8767, 0.8737, 0.9992], ["S", 0.8758, 0.8756, 0.1132], ["W", 0.3752, 0.5402, 0.0576], ["S", 0.0434, 0.2081, 0.9993], ["S", 0.0415, 0.2064, 0.1143], ["W", 0.5421, 0.8732, 0.0571], ["S", 0.2093, 0.5406, 0.9997], ["S", 0.2085, 0.54, 0.115], ["W", 0.5425, 0.3738, 0.0572], ["S", 0.21, 0.0406, 0.9997], ["S", 0.2083, 0.0398, 0.1148], ["W", 0.709, 0.7073, 0.0567], ["S", 0.3752, 0.3737, 0.0002], ["S", 0.3755, 0.3731, 0.1148], ["W", 0.8757, 0.0409, 0.0562], ["S", 0.5407, 0.7058, 0.9998], ["S", 0.543, 0.7072, 0.1147], ["W", 0.7095, 0.2067, 0.0572], ["S", 0.3753, 0.8734, 0.9998], ["S", 0.3757, 0.8726, 0.1148], ["W", 0.8755, 0.5403, 0.0571], ["S", 0.542, 0.2055, 0.0004], ["S", 0.5431, 0.2073, 0.1147], ["W", 0.0426, 0.874, 0.0568], ["S", 0.7091, 0.5403, 0.9996], ["S", 0.7091, 0.5411, 0.1145], ["W", 0.0425, 0.3739, 0.0571], ["S", 0.7079, 0.0401, 0.9992], ["S", 0.7096, 0.0399, 0.1143], ["Zr", 0.6907, 0.1461, 0.6436], ["Si", 0.0381, 0.2397, 0.4894], ["O", 0.0381, 0.5099, 0.5925], ["Si", 0.1575, 0.6293, 0.5569], ["O", 0.964, 0.3659, 0.8217], ["O", 0.1706, 0.4002, 0.2595], ["O", 0.4699, 0.2473, 0.5235], ["Zr", 0.3309, 0.886, 0.6344], ["O", 0.5357, 0.2994, 0.8142], ["Si", 0.2211, 0.0753, 0.4194], ["O", 0.3776, 0.3195, 0.7465], ["Si", 0.5045, 0.8094, 0.6844], ["O", 0.5322, 0.9734, 0.6826], ["Si", 0.2699, 0.4546, 0.5369], ["O", 0.2095, 0.2927, 0.8215], ["Si", 0.7644, 0.8137, 0.5399], ["O", 0.4554, 0.0729, 0.5982], ["O", 0.6773, 0.5844, 0.7499], ["O", 0.8655, 0.0426, 0.8461], ["O", 0.4537, 0.5382, 0.8039], ["O", 0.7666, 0.6906, 0.4044], ["O", 0.547, 0.0883, 0.3999], ["O", 0.3583, 0.826, 0.3765], ["Si", 0.7269, 0.6056, 0.4568], ["Si", 0.4157, 0.0103, 0.2772], ["O", 0.6756, 0.566, 0.8462], ["O", 0.4449, 0.8794, 0.2844], ["O", 0.2229, 0.8989, 0.6898], ["O", 0.7071, 0.8166, 0.902], ["O", 0.1492, 0.4037, 0.4942], ["O", 0.8575, 0.7886, 0.2144], ["Si", 0.1707, 0.7401, 0.8247], ["O", 0.1441, 0.2172, 0.6734], ["O", 0.5889, 0.9368, 0.8521], ["O", 0.9816, 0.1944, 0.4337], ["Zr", 0.9721, 0.4887, 0.6608], ["O", 0.871, 0.6079, 0.4678], ["O", 0.588, 0.4484, 0.4538], ["Si", 0.4227, 0.7786, 0.3315], ["Si", 0.4428, 0.3401, 0.4821], ["O", 0.0352, 0.8257, 0.3596], ["O", 0.3273, 0.2311, 0.4427], ["O", 0.2884, 0.9747, 0.4344], ["O", 0.3374, 0.2236, 0.6096], ["Si", 0.7155, 0.8981, 0.8516], ["Si", 0.4766, 0.2539, 0.759], ["O", 0.1234, 0.1628, 0.507], ["Si", 0.0358, 0.0838, 0.7076], ["O", 0.0492, 0.0025, 0.4318], ["Si", 0.7306, 0.9437, 0.3279], ["O", 0.2233, 0.6462, 0.796], ["O", 0.8434, 0.4814, 0.7723], ["O", 0.8665, 0.9802, 0.3633], ["O", 0.2254, 0.0198, 0.5443], ["O", 0.6983, 0.6795, 0.5035], ["O", 0.7661, 0.7928, 0.5989], ["Si", 0.6429, 0.9562, 0.4833], ["O", 0.8718, 0.5617, 0.3504], ["O", 0.9321, 0.8996, 0.5254], ["O", 0.5279, 0.1481, 0.3089], ["O", 0.7147, 0.0801, 0.329], ["O", 0.687, 0.7907, 0.8057], ["O", 0.1647, 0.8493, 0.786], ["O", 0.9931, 0.4894, 0.419], ["O", 0.9152, 0.196, 0.5296], ["O", 0.9615, 0.1429, 0.7441], ["O", 0.0639, 0.0808, 0.5954], ["Si", 0.6271, 0.4024, 0.8589], ["Si", 0.6384, 0.1601, 0.3511], ["O", 0.7418, 0.2531, 0.582], ["O", 0.4832, 0.8841, 0.4609], ["O", 0.8485, 0.3804, 0.4989], ["Si", 0.253, 0.6058, 0.7427], ["O", 0.1247, 0.0349, 0.7415], ["Si", 0.869, 0.7038, 0.3582], ["Si", 0.2235, 0.9645, 0.7428], ["Si", 0.7424, 0.4885, 0.7304], ["O", 0.2712, 0.82, 0.8707], ["Si", 0.7916, 0.2372, 0.5285], ["O", 0.0134, 0.6285, 0.8441], ["Si", 0.1617, 0.5205, 0.2909], ["O", 0.4201, 0.0503, 0.2203], ["O", 0.5371, 0.3497, 0.9085], ["O", 0.6113, 0.3249, 0.7216], ["O", 0.581, 0.8084, 0.3448], ["Si", 0.4149, 0.9425, 0.4197], ["Si", 0.9155, 0.0278, 0.4191], ["O", 0.0293, 0.4465, 0.3283], ["O", 0.8327, 0.5461, 0.6808], ["O", 0.3862, 0.0857, 0.7544], ["O", 0.255, 0.9446, 0.2952], ["Si", 0.1352, 0.9579, 0.324], ["Zr", 0.003, 0.213, 0.811], ["Si", 0.0812, 0.0291, 0.542], ["O", 0.295, 0.6088, 0.5499], ["O", 0.2198, 0.0934, 0.3601], ["O", 0.2332, 0.4494, 0.7468], ["Si", 0.6243, 0.6237, 0.8001], ["O", 0.3996, 0.7491, 0.6379], ["O", 0.7635, 0.9547, 0.4478], ["Si", 0.8718, 0.8536, 0.2681], ["O", 0.7765, 0.9278, 0.2728], ["Si", 0.3202, 0.3991, 0.7813], ["O", 0.0944, 0.625, 0.5032], ["O", 0.9218, 0.9469, 0.6773], ["O", 0.7714, 0.3986, 0.865], ["O", 0.6633, 0.8821, 0.5318], ["O", 0.6673, 0.1097, 0.4979], ["O", 0.3119, 0.6165, 0.3194], ["O", 0.2008, 0.7772, 0.5828], ["O", 0.1421, 0.5949, 0.7016], ["Si", 0.9183, 0.4504, 0.3658], ["Si", 0.3771, 0.1429, 0.5675], ["Si", 0.7806, 0.8934, 0.645], ["O", 0.4158, 0.7229, 0.7317], ["O", 0.1309, 0.6189, 0.2543], ["O", 0.2125, 0.3641, 0.5879], ["Si", 0.9012, 0.4705, 0.8261], ["O", 0.8041, 0.7296, 0.3091], ["Si", 0.9556, 0.525, 0.4723], ["O", 0.6473, 0.8031, 0.6813], ["O", 0.0345, 0.9674, 0.2826], ["O", 0.3948, 0.4374, 0.5127], ["O", 0.7664, 0.3089, 0.3672], ["O", 0.8515, 0.2926, 0.6792], ["Si", 0.1917, 0.2272, 0.6173], ["O", 0.7696, 0.0286, 0.6268], ["H", 0.9203, 0.7555, 0.2049], ["H", 0.1679, 0.3215, 0.2758], ["H", 0.5045, 0.1234, 0.2055], ["H", 0.209, 0.6898, 0.236], ["H", 0.7279, 0.7412, 0.9009], ["H", 0.4393, 0.3231, 0.9082], ["H", 0.6163, 0.0298, 0.8637], ["H", 0.3695, 0.8475, 0.8675]]}, "definitions": "The barrier for holes is the channel's valence edge less the insulator's, and that for electrons is the insulator's conduction edge less the channel's. By our own rule, the glass's valence edge passes over one filled level for every 20 anions, which in oxides usually puts it 0.2 to 0.7 eV under the highest, and with nitrogen can put it further. Its conduction edge passes over up to as many empty levels that are spread over fewer than ten atoms.", "run_times": ["r²SCAN and HSE06 on the channel in our DFT code, 2 runs (3 to 12 atoms): 22 to 28 s each on 16 vCPUs (AMD EPYC, Intel Xeon).", "melt, quench and vibrations of the glass with PET-MAD, 6 runs (114 atoms): 2,374 to 2,482 s each on 4 vCPUs (AMD EPYC).", "r²SCAN relaxation of the glass in our DFT code, 6 runs (114 atoms): 124 to 277 s each on 16 vCPUs (AMD EPYC, Intel Xeon).", "levels of the glass in our DFT code, once with HSE06 and twice with dielectric-dependent PBE0, 6 runs (114 atoms): 188 to 464 s each on 16 vCPUs (AMD EPYC, Intel Xeon).", "melt and quench of the film with PET-MAD, 16 runs (135 atoms): 1,825 to 2,632 s each on 4 vCPUs (AMD EPYC).", "relaxation of the sheet on the film with PET-MAD and D3, 16 runs (171 atoms): 343 to 940 s each on 4 vCPUs (AMD EPYC).", "r²SCAN+rVV10 relaxation of the stack in our DFT code, 16 runs (171 atoms): 66 to 147 s each on 16 vCPUs (AMD EPYC, Intel Xeon)."]}